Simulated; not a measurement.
{"formula": "BaTiO3", "space_group": "Pm-3m", "property": "the thermal expansion, the Grüneisen parameter, and the volume and bulk modulus when warm", "method": {"name": "quasi-harmonic phonons, starting from the crystal as relaxed in r²SCAN", "program": "The DFT code; the learned potential PET-OMAD; the learned potential PET-MAD; the learned potential PET-OMat", "settings": {"functional": "r2SCAN", "axes": false}, "run_in": "r²SCAN", "in_general": "Phonons at a few wavevectors are calculated with the crystal pulled and pushed, after relaxing it in the chosen functional. Grüneisen's relation gives the expansion, at the volume of 0 K. Further anharmonicity and magnetic disorder are left out. For 50 simple crystals at 300 K, PBEsol and r²SCAN were typically 5–10% off measurement, and one time in ten a quarter off (Adachi, 2009; Corruccini and Gniewek, 1961; others). The DFT code gives the forces and stresses. Our own scripts take the compliance and the phonons by finite differences, and sum over the modes. Learned potentials, on structures that they relaxed, usually guide the choice of wavevectors and swelling."}, "structure": {"cell": {"a": 3.994}, "sites": [["Ba", "1a", 0, 0, 0], ["Ti", "1b", 0.5, 0.5, 0.5], ["O", "3c", 0, 0.5, 0.5]], "relaxed_in": "r²SCAN", "starting_structure": "a calculated one from the Materials Project"}, "values": {"mean_linear_thermal_expansion_at_300_K_by_r²SCAN_in_10⁻⁶/K": null, "mean_linear_thermal_expansion_from_300_to_1000_K_by_r²SCAN_in_10⁻⁶/K": null, "mean_Grüneisen_parameter_at_300_K_by_r²SCAN": null, "thermal_pressure_coefficient_at_300_K_by_r²SCAN_in_MPa/K": null, "Reuss_bulk_modulus_at_300_K_by_r²SCAN_in_GPa": null, "heat_capacity_at_constant_pressure_at_300_K_by_r²SCAN_in_J/(K·mol_of_atoms)": null, "volume_at_300_K_with_vibrations_by_r²SCAN_in_Å³_per_atom": null, "mean_linear_thermal_expansion_at_300_K_in_the_full_quasi-harmonic_approximation_by_r²SCAN_in_10⁻⁶/K": null, "share_of_the_positive_part_of_the_expansion_at_300_K_that_modes_with_a_negative_Grüneisen_parameter_cancel_by_r²SCAN_in_%": null}, "notes_on_the_results": {"notes": ["Thermal expansion, quasi-harmonic to first order, in the DFT code with r²SCAN. There is no quasi-harmonic expansion, since in the learned potentials PET-OMAD, PET-MAD and PET-OMat, which relax the structure in place of DFT, the crystal has imaginary modes of 180i, 201i and 244i cm⁻¹ at rest or under a slight strain, and in DFT too a frozen phonon at q = (0, 0, 0) that moves O and Ti the furthest lowers its energy, by 5.3 meV per atom with nothing relaxed. Here q is in the reciprocal axes of the conventional cell."]}, "run_times": {"this_calculation": ["The learned potential PET-OMAD, relaxation, and quasi-harmonic phonons in supercells (5-atom unit cell): 41 s on 4 vCPUs (AMD EPYC).", "The learned potential PET-MAD, relaxation, and quasi-harmonic phonons in supercells (5-atom unit cell): 67 s on 4 vCPUs (AMD EPYC).", "The learned potential PET-OMat, relaxation, and quasi-harmonic phonons in supercells (5-atom unit cell): 42 s on 4 vCPUs (AMD EPYC).", "The learned potential PET-MAD, search for soft phonons and shears in small supercells, with nothing relaxed (5-atom unit cell, 13 irreducible q-points): 53 s on 4 vCPUs (AMD EPYC).", "The learned potential PET-OMat, search for soft phonons and shears in small supercells, with nothing relaxed (5-atom unit cell, 13 irreducible q-points): 37 s on 4 vCPUs (AMD EPYC).", "r²SCAN single point, 8 runs: from 3 s (5 atoms, 686 k-points) to 17 s (20 atoms, 196 k-points) on 4 vCPUs (AMD EPYC), summing to 78 s.", "Together these used 21 vCPU-minutes."]}}